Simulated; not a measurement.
{"formula": "GaCrO3", "space_group": "C2/c", "property": "electronic permittivity and Born charges", "method": {"name": "HSE06 perturbation theory, with the ions held, on the structure from r²SCAN+U (U = 1 eV on Cr), in its magnetic order", "program": "dft", "known_error": "In our tests of HSE06 on 15 magnetic insulators, beside four in which it gave no value or didn't finish, the electronic permittivity was typically 6% from the measured one, and no crystal's mean error was much over 10%, except in two compounds of Eu, whose values were 20 and 51% too high."}, "notes": ["The indices and the reflectance, at normal incidence, hold well below the gap and above the vibrations, and the polarisability is by Clausius and Mossotti's relation. A single permittivity is a mean over directions, and the single index and the reflectance follow from the mean electronic permittivity. The principal indices are listed lowest first, and the birefringence is their spread.", "Tensors have x along a and y in the plane of a and b, and a Born tensor is that of the atom at its site's listed position, with a row for each direction of the field. An element's sites are numbered in the structure's order.", "The structure's stability wasn't tested in HSE06.", "The remaining notes are on the crystal's structure and ground state.", "In our tests on oxides, the gap in r²SCAN with a U missed measured ones by 0.5 eV on average, and was about as often too wide as too narrow.", "r²SCAN+U can choose the wrong magnetic order, or give one to a crystal that really has none."], "structure": {"cell": {"a": 9.476, "b": 8.717, "c": 5.172, "beta": 99.17}, "sites": [["Ga", "8f", 0.1884, 0.0956, 0.3023], ["Cr", "4e", 0, 0.4114, 0.25], ["Cr", "4e", 0, 0.765, 0.25], ["O", "8f", 0.1108, 0.4103, 0.6178], ["O", "8f", 0.1105, 0.2561, 0.1052], ["O", "8f", 0.1315, 0.0841, 0.6268]], "relaxed_in": "r²SCAN+U (U = 1 eV on Cr)", "starting_structure": "a calculated one from the Alexandria database"}, "values": {"electronic_permittivity": 4.09, "refractive_index": 2.02, "principal_refractive_indices": [1.958, 2.042, 2.065], "birefringence": 0.107, "reflectance_below_the_gap": 0.114, "electronic_polarisability_Å3_per_formula_unit": 6.38, "electronic_permittivity_tensor": [[3.84, 0, -0.05], [0, 4.17, 0], [-0.05, 0, 4.26]], "born_charges_e": [{"site": "Ga", "mean": 3.06, "tensor": [[3.28, -0.17, 0.21], [-0.06, 2.96, -0.01], [0.15, -0.08, 2.93]]}, {"site": "Cr1", "mean": 3.07, "tensor": [[2.29, 0, -0.27], [0, 3.53, 0], [-0.35, 0, 3.38]]}, {"site": "Cr2", "mean": 3.2, "tensor": [[2.71, 0, -0.32], [0, 3.23, 0], [-0.11, 0, 3.67]]}, {"site": "O1", "mean": -2.12, "tensor": [[-2.3, 0.02, -0.12], [0.02, -2.04, -0.09], [-0.07, 0, -2.02]]}, {"site": "O2", "mean": -2.02, "tensor": [[-1.6, 0.59, -0.2], [0.63, -2.05, -0.03], [-0.23, -0.09, -2.4]]}, {"site": "O3", "mean": -2.05, "tensor": [[-1.88, 0.5, 0.4], [0.6, -2.24, 0.1], [0.38, 0.11, -2.03]]}]}, "ground_state": {"method": "r²SCAN+U", "program": "dft", "energy_above_hull_meV_per_atom": 1, "magnetic_order": "antiferromagnetic"}, "run_times": {"this_property": ["HSE06 single point (20 atoms, 12 k-points, spin-polarised): 27 s on 16 vCPUs (AMD EPYC).", "HSE06 DFPT permittivity and Born charges with their ground state (20 atoms, 12 k-points, further k-points of its own for the field's response, spin-polarised): 3.8 min on 16 vCPUs (AMD EPYC).", "Together these used 67 vCPU-minutes."]}}